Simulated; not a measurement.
{"series": "On surfaces of ZrF₄, BCl₃ hands one Cl to a metal atom, and leaves with one of the surface's halogen atoms", "what_changes": "the face or the site", "about": "These values are gathered from the members' own records, and the series may have further members that aren't given here. A pair of members is compared in the methods that have both. The methods disagree on it if two put it in opposite orders, each by more than any stated margin, and it's otherwise too close to tell if one is within that margin. Signs are counted likewise. A percentage is null where the mean size is within the margin. Agreement between methods doesn't show that they're right.", "quantities": [{"quantity": "the barrier from the lowest earlier minimum on the surface to the saddle, in eV", "methods_and_checks": ["A model of a step in thermal atomic layer etching. Materials and reagents are varied systematically, so this pair needn't be a known or workable etch. A star marks what is bound to the surface. Each gas is the one written molecule, though some would condense or form dimers, as those of Al and Ga do strongly. Plane-wave PAW DFT on slabs in the DFT code, with no zero-point terms. A learned potential proposed the structures, r²SCAN+rVV10 converged them, and any other method is a single point on those. This sort missed our check against the temperatures at which chlorosilanes begin to exchange Cl for F on fluoride powders, which tests only an order. Over 14 cases, the path's highest point over the free reagent in r²SCAN+rVV10 put 16 of 22 like pairs (73%) in the measured order, where the mark was 75% and chance gives 50%. No other reagent or sort of surface was tested. Si(CH₃)₄, which doesn't react, lay above SiCl₄ on 5 of the 5 fluorides that have both values, where the mark was 5 of 6. No single step's measured barrier was found. RPBE has no dispersion term, so can put a state that dispersion binds, as it does a large adsorbed molecule, far too high. The methods' agreement is therefore also counted without it. A search with twice the effort and another seed led DFT to a highest saddle or a product over 0.1 eV lower in 8 of 28 repeated cases (by up to 1.19 eV), and to another sort of outcome in 3. On bare oxides alone, it found a lower one in 4 of 7. "], "members": [{"member": "β-ZrF₄(-111)", "note": "F* + BCl₃ → Cl* + BFCl₂. B goes to a terminal F of the same Zr atom.", "HSE06-D3(BJ)": 0.52, "rev-vdW-DF2": 0.47, "RPBE": 0.36, "ωB97M-V": 0.46}, {"member": "β-ZrF₄(100)", "note": "No reliable value was found."}, {"member": "β-ZrF₄(100) with one added ZrF₄ unit", "note": "F* + BCl₃ → Cl* + BFCl₂. B goes to a terminal F of the same Zr atom. Its starting surface lies 0.1 eV above its lowest form.", "r²SCAN+rVV10": 0.3, "HSE06-D3(BJ)": 0.22, "rev-vdW-DF2": 0.19, "RPBE": 0.15, "ωB97M-V": 0.33}]}, {"quantity": "the largest rise on the whole way from the reactants to the products, any desorption included, in eV", "methods_and_checks": ["A model of a step in thermal atomic layer etching. Materials and reagents are varied systematically, so this pair needn't be a known or workable etch. A star marks what is bound to the surface. Each gas is the one written molecule, though some would condense or form dimers, as those of Al and Ga do strongly. Plane-wave PAW DFT on slabs in the DFT code, with no zero-point terms. A learned potential proposed the structures, r²SCAN+rVV10 converged them, and any other method is a single point on those. This sort missed our check against the temperatures at which chlorosilanes begin to exchange Cl for F on fluoride powders, which tests only an order. Over 14 cases, the path's highest point over the free reagent in r²SCAN+rVV10 put 16 of 22 like pairs (73%) in the measured order, where the mark was 75% and chance gives 50%. No other reagent or sort of surface was tested. Si(CH₃)₄, which doesn't react, lay above SiCl₄ on 5 of the 5 fluorides that have both values, where the mark was 5 of 6. No single step's measured barrier was found. RPBE has no dispersion term, so can put a state that dispersion binds, as it does a large adsorbed molecule, far too high. The methods' agreement is therefore also counted without it. A search with twice the effort and another seed led DFT to a highest saddle or a product over 0.1 eV lower in 8 of 28 repeated cases (by up to 1.19 eV), and to another sort of outcome in 3. On bare oxides alone, it found a lower one in 4 of 7. "]}, {"quantity": "the saddle's energy from the gas, in eV", "methods_and_checks": ["A model of a step in thermal atomic layer etching. Materials and reagents are varied systematically, so this pair needn't be a known or workable etch. A star marks what is bound to the surface. Each gas is the one written molecule, though some would condense or form dimers, as those of Al and Ga do strongly. Plane-wave PAW DFT on slabs in the DFT code, with no zero-point terms. A learned potential proposed the structures, r²SCAN+rVV10 converged them, and any other method is a single point on those. This sort missed our check against the temperatures at which chlorosilanes begin to exchange Cl for F on fluoride powders, which tests only an order. Over 14 cases, the path's highest point over the free reagent in r²SCAN+rVV10 put 16 of 22 like pairs (73%) in the measured order, where the mark was 75% and chance gives 50%. No other reagent or sort of surface was tested. Si(CH₃)₄, which doesn't react, lay above SiCl₄ on 5 of the 5 fluorides that have both values, where the mark was 5 of 6. No single step's measured barrier was found. RPBE has no dispersion term, so can put a state that dispersion binds, as it does a large adsorbed molecule, far too high. The methods' agreement is therefore also counted without it. A search with twice the effort and another seed led DFT to a highest saddle or a product over 0.1 eV lower in 8 of 28 repeated cases (by up to 1.19 eV), and to another sort of outcome in 3. On bare oxides alone, it found a lower one in 4 of 7. "]}, {"quantity": "the adsorption energy, in eV", "methods_and_checks": ["A model of a step in thermal atomic layer etching. Materials and reagents are varied systematically, so this pair needn't be a known or workable etch. A star marks what is bound to the surface. Each gas is the one written molecule, though some would condense or form dimers, as those of Al and Ga do strongly. Plane-wave PAW DFT on slabs in the DFT code, with no zero-point terms. A learned potential proposed the structures, r²SCAN+rVV10 converged them, and any other method is a single point on those. This sort missed our check against the temperatures at which chlorosilanes begin to exchange Cl for F on fluoride powders, which tests only an order. Over 14 cases, the path's highest point over the free reagent in r²SCAN+rVV10 put 16 of 22 like pairs (73%) in the measured order, where the mark was 75% and chance gives 50%. No other reagent or sort of surface was tested. Si(CH₃)₄, which doesn't react, lay above SiCl₄ on 5 of the 5 fluorides that have both values, where the mark was 5 of 6. No single step's measured barrier was found. RPBE has no dispersion term, so can put a state that dispersion binds, as it does a large adsorbed molecule, far too high. The methods' agreement is therefore also counted without it. A search with twice the effort and another seed led DFT to a highest saddle or a product over 0.1 eV lower in 8 of 28 repeated cases (by up to 1.19 eV), and to another sort of outcome in 3. On bare oxides alone, it found a lower one in 4 of 7. "], "members": [{"member": "β-ZrF₄(-111)", "note": "F* + BCl₃ → Cl* + BFCl₂.", "r²SCAN+rVV10": -0.53, "HSE06-D3(BJ)": -0.53, "rev-vdW-DF2": -0.39, "RPBE": 0.39, "ωB97M-V": -0.54}, {"member": "β-ZrF₄(100)", "note": "F* + BCl₃ → Cl* + BFCl₂. The gas is bound as an adduct, by its B to the surface's F. Its own record lists a doubt.", "r²SCAN+rVV10": -0.55, "HSE06-D3(BJ)": -0.36, "rev-vdW-DF2": -0.21, "RPBE": 0.93, "ωB97M-V": -0.49}, {"member": "β-ZrF₄(100) with one added ZrF₄ unit", "note": "F* + BCl₃ → Cl* + BFCl₂. The gas is bound as an adduct, by its B to the surface's F. Its starting surface lies 0.1 eV above its lowest form.", "r²SCAN+rVV10": -0.92, "HSE06-D3(BJ)": -0.82, "rev-vdW-DF2": -0.57, "RPBE": 0.7, "ωB97M-V": -0.9}], "agreement": {"margin": 0.03, "all methods but RPBE": {"on_each_member's_sign": {"agree": 3, "disagree": 0}, "on_each_pair's_order": {"agree": 2, "disagree": 0, "too_close_to_tell": 1}}, "all methods": {"on_each_member's_sign": {"agree": 0, "disagree": 3}, "on_each_pair's_order": {"agree": 1, "disagree": 1, "too_close_to_tell": 1}}, "HSE06-D3(BJ) against r²SCAN+rVV10": {"on_each_member's_sign": {"agree": 3, "disagree": 0}, "on_each_pair's_order": {"agree": 2, "disagree": 0, "too_close_to_tell": 1}, "mean_difference": 0.0967, "mean_absolute_difference_as_percent_of_the_mean_size": 14.5, "mean_absolute_difference_in_changes_between_members_as_percent_of_their_mean_size": 48.7}, "rev-vdW-DF2 against r²SCAN+rVV10": {"on_each_member's_sign": {"agree": 3, "disagree": 0}, "on_each_pair's_order": {"agree": 2, "disagree": 0, "too_close_to_tell": 1}, "mean_difference": 0.277, "mean_absolute_difference_as_percent_of_the_mean_size": 41.5, "mean_absolute_difference_in_changes_between_members_as_percent_of_their_mean_size": 53.8}, "ωB97M-V against r²SCAN+rVV10": {"on_each_member's_sign": {"agree": 3, "disagree": 0}, "on_each_pair's_order": {"agree": 2, "disagree": 0, "too_close_to_tell": 1}, "mean_difference": 0.0233, "mean_absolute_difference_as_percent_of_the_mean_size": 4.5, "mean_absolute_difference_in_changes_between_members_as_percent_of_their_mean_size": 17.9}, "RPBE against r²SCAN+rVV10": {"on_each_member's_sign": {"agree": 0, "disagree": 3}, "on_each_pair's_order": {"agree": 1, "disagree": 1, "too_close_to_tell": 1}, "mean_difference": 1.34, "mean_absolute_difference_as_percent_of_the_mean_size": 201.0, "mean_absolute_difference_in_changes_between_members_as_percent_of_their_mean_size": 179.5}}}, {"quantity": "the reaction energy, in eV", "methods_and_checks": ["A model of a step in thermal atomic layer etching. Materials and reagents are varied systematically, so this pair needn't be a known or workable etch. A star marks what is bound to the surface. Each gas is the one written molecule, though some would condense or form dimers, as those of Al and Ga do strongly. Plane-wave PAW DFT on slabs in the DFT code, with no zero-point terms. A learned potential proposed the structures, r²SCAN+rVV10 converged them, and any other method is a single point on those. This sort missed our check against the temperatures at which chlorosilanes begin to exchange Cl for F on fluoride powders, which tests only an order. Over 14 cases, the path's highest point over the free reagent in r²SCAN+rVV10 put 16 of 22 like pairs (73%) in the measured order, where the mark was 75% and chance gives 50%. No other reagent or sort of surface was tested. Si(CH₃)₄, which doesn't react, lay above SiCl₄ on 5 of the 5 fluorides that have both values, where the mark was 5 of 6. No single step's measured barrier was found. RPBE has no dispersion term, so can put a state that dispersion binds, as it does a large adsorbed molecule, far too high. The methods' agreement is therefore also counted without it. A search with twice the effort and another seed led DFT to a highest saddle or a product over 0.1 eV lower in 8 of 28 repeated cases (by up to 1.19 eV), and to another sort of outcome in 3. On bare oxides alone, it found a lower one in 4 of 7. "], "members": [{"member": "β-ZrF₄(-111)", "note": "F* + BCl₃ → Cl* + BFCl₂.", "r²SCAN+rVV10": -0.33, "HSE06-D3(BJ)": -0.35, "rev-vdW-DF2": -0.26, "RPBE": -0.19, "ωB97M-V": -0.32}, {"member": "β-ZrF₄(100)", "note": "F* + BCl₃ → Cl* + BFCl₂. Its own record lists a doubt.", "r²SCAN+rVV10": -0.35, "HSE06-D3(BJ)": -0.36, "rev-vdW-DF2": -0.28, "RPBE": -0.15, "ωB97M-V": -0.34}, {"member": "β-ZrF₄(100) with one added ZrF₄ unit", "note": "F* + BCl₃ → Cl* + BFCl₂. The surfaces before and after are each in the lowest form that was found with the ligand on that atom, and not the path's own. Any moves count from a rebuilt surface, 0.06 eV below the prepared one in r²SCAN+rVV10, in which the Zr atom has 6 F as neighbours. r²SCAN+rVV10 chose those forms, and in rev-vdW-DF2, RPBE and HSE06-D3(BJ) the path's own starting surface is lower, and in rev-vdW-DF2, RPBE and HSE06-D3(BJ) the path's own product is lower.", "r²SCAN+rVV10": -0.35, "rev-vdW-DF2": -0.28, "RPBE": -0.21, "HSE06-D3(BJ)": -0.36, "ωB97M-V": -0.33}], "agreement": {"margin": 0.03, "all methods but RPBE": {"on_each_member's_sign": {"agree": 3, "disagree": 0}, "on_each_pair's_order": {"agree": 0, "disagree": 0, "too_close_to_tell": 3}}, "all methods": {"on_each_member's_sign": {"agree": 3, "disagree": 0}, "on_each_pair's_order": {"agree": 0, "disagree": 0, "too_close_to_tell": 3}}, "HSE06-D3(BJ) against r²SCAN+rVV10": {"on_each_member's_sign": {"agree": 3, "disagree": 0}, "on_each_pair's_order": {"agree": 0, "disagree": 0, "too_close_to_tell": 3}, "mean_difference": -0.0133, "mean_absolute_difference_as_percent_of_the_mean_size": 3.9, "mean_absolute_difference_in_changes_between_members_as_percent_of_their_mean_size": null}, "rev-vdW-DF2 against r²SCAN+rVV10": {"on_each_member's_sign": {"agree": 3, "disagree": 0}, "on_each_pair's_order": {"agree": 0, "disagree": 0, "too_close_to_tell": 3}, "mean_difference": 0.07, "mean_absolute_difference_as_percent_of_the_mean_size": 20.4, "mean_absolute_difference_in_changes_between_members_as_percent_of_their_mean_size": null}, "ωB97M-V against r²SCAN+rVV10": {"on_each_member's_sign": {"agree": 3, "disagree": 0}, "on_each_pair's_order": {"agree": 0, "disagree": 0, "too_close_to_tell": 3}, "mean_difference": 0.0133, "mean_absolute_difference_as_percent_of_the_mean_size": 3.9, "mean_absolute_difference_in_changes_between_members_as_percent_of_their_mean_size": null}, "RPBE against r²SCAN+rVV10": {"on_each_member's_sign": {"agree": 3, "disagree": 0}, "on_each_pair's_order": {"agree": 0, "disagree": 0, "too_close_to_tell": 3}, "mean_difference": 0.16, "mean_absolute_difference_as_percent_of_the_mean_size": 46.6, "mean_absolute_difference_in_changes_between_members_as_percent_of_their_mean_size": null}}}]}